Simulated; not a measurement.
{"formula": "DyAl3C3", "space_group": "P6_3/mmc", "property": "electric field gradients and quadrupole couplings", "method": {"name": "r²SCAN", "program": "our DFT code", "known_error": "In our tests on 74 crystals, 83 quadrupole couplings of various elements lay typically 10% from the measured ones, and within 25% four times in five, though small ones can be far off."}, "notes": ["The gradients are for atoms at rest. Vzz is the tensor's principal value of largest size. A coupling is the size of eQVzz/h, for the isotope's tabulated quadrupole moment Q (Stone, IAEA, INDC(NDS)-0833, 2021). A site's number counts its element's sites in the structure's order.", "Any hyperfine field from the 4f moments of Dy is left out.", "The remaining notes are on the crystal's structure and ground state.", "Dy is calculated as trivalent, with its 4f electrons held in the core, so their moment and levels are left out. Its PAW file is pslibrary's, regenerated with an added f projector that was set by agreement with VASP."], "caution": "The crystal's structure or ground state is in some doubt; see the notes after the results.", "structure": {"cell": {"a": 3.419, "c": 17.266}, "sites": [["Dy", "2a", 0, 0, 0], ["Al", "2c", "1/3", "2/3", 0.25], ["Al", "4f", "1/3", "2/3", 0.6341], ["C", "2d", "1/3", "2/3", 0.75], ["C", "4f", "1/3", "2/3", 0.0933]], "relaxed_in": "r²SCAN", "starting_structure": "a calculated one from the Materials Project"}, "values": {"sites": {"Dy": {"Vzz_1e21_V_per_m2": null}, "Al1": {"Vzz_1e21_V_per_m2": 6.58, "asymmetry": 0.0, "Vzz_axis": "along c", "isotope": "27Al", "quadrupole_coupling_size_MHz": 23.3, "highest_NQR_line_MHz": 7.0}, "Al2": {"Vzz_1e21_V_per_m2": -0.82, "asymmetry": 0.0, "Vzz_axis": "along c (towards a neighbouring C)", "isotope": "27Al", "quadrupole_coupling_size_MHz": 2.9, "highest_NQR_line_MHz": 0.869}, "C1": {"Vzz_1e21_V_per_m2": 0.69, "asymmetry": 0.0}, "C2": {"Vzz_1e21_V_per_m2": 0.055, "asymmetry": 0.0}}}, "ground_state": {"method": "r²SCAN", "program": "our DFT code", "energy_above_hull_meV_per_atom": 0, "magnetic_order_without_4f_moments": "none"}, "notes_on_the_results": {"notes": ["In 10²¹ V/m², Vzz comes out as −5.16 (asymmetry 0.00) at Dy. That isn't given as a value, since the 4f electrons are frozen as a round shell, which leaves out their own gradient.", "By Löwdin's projections, Al1's p orbital along the axis of Vzz holds 0.43 electrons, and the two across it 0.52 each on average; Al2's p orbital along the axis of Vzz holds 0.56 electrons, and the two across it 0.54 each on average. These counts move charge from anions to cations, so they compare only between sites with like neighbours, and to about 0.03 electron. In our tests an imbalance of under 0.2 electron followed the gradient poorly.", "The remaining notes are on the crystal's structure and ground state.", "In r²SCAN, a gap as narrow as this crystal's is often half the real one, or less."]}, "run_times": {"this_property": ["Our DFT code, r²SCAN single point with electric field gradients (14 atoms, 363 k-points): 7 s on 4 vCPUs (AMD EPYC).", "Our DFT code, r²SCAN single point (14 atoms, 363 k-points): 8 s on 4 vCPUs (AMD EPYC).", "Together these used 60 vCPU-seconds."]}}